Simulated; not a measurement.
{"formula": "TiSnBi", "space_group": "Fddd", "property": "optical response and colour of a metal", "method": {"name": "r²SCAN", "program": "dft", "known_error": "In our tests on 21 metals, its reflectance near 633 nm missed the measured one by 4 percentage points in the median, but by 19 to 28 in copper, TiN and AuAl₂, and in an earlier test by 38 in VN."}, "notes": ["The spectrum is that of independent particles, without local fields or spin–orbit coupling. The free electrons' damping isn't calculated, but taken as 0.1 eV. The transitions between bands are smeared by 0.1 eV, and their lifetimes, which would smooth peaks and dips, are left out.", "A reflectance is a flat surface's at normal incidence, and the colour is that of its mirror reflection in daylight. They and ε are means over polarisations. The film is free-standing and has that mean ε, and the sunlight is AM1.5G. The sphere is far smaller than the wavelength, and a value for a range is a mean over photon energy. The dip is the lowest clear local minimum from 390 to 750 nm, and its place is only rough.", "The lowest plasmon is taken as the first energy at which ε₁ rises through zero with an ε₂ under 2, or under 5 if that zero is sharp. The strongest peak of energy loss can lie far higher. Over 8 eV ε₁ often grazes zero, so the plasmon can be many eV wide, and another zero could have counted. Its energy hasn't been tested against measurement."], "values": {"unscreened_plasma_energy_of_free_electrons_eV": 3.16, "least_unscreened_plasma_energy_over_polarisations_eV": 2.75, "polarisation_of_plasmon_and_onset": "along a", "lowest_plasmon_eV": 15.54, "interband_onset_eV": null, "reflectance_percent": {"450 nm": 53, "550 nm": 53, "633 nm": 57, "650 nm": 57}, "permittivity_at_633_nm": {"ε1": 1.1, "ε2": 26}, "dip_in_reflectance": {"wavelength_nm": 520, "reflectance_percent": 53}, "interband_ε2": {"0.5 eV": 72, "0.75 eV": 54, "1 eV": 41, "1.25 eV": 39, "1.5 eV": 33, "2 eV": 25, "3 eV": 22, "5 eV": 9.9}, "colour_CIELAB": {"L*": 79, "a*": 3, "b*": 1, "C*": 3}, "sunlight_absorbed_by_an_opaque_piece_percent": 41, "daylight_through_a_10_nm_film_percent": 19, "width_of_hyperbolic_range_eV": 0.0, "absorption_of_a_small_sphere_in_water_um2_per_um3": {"400 to 700 nm": 11, "700 to 1350 nm": 4.0}, "mean_interband_ε2_from_800_to_2500_nm": 46}, "structure": {"origin_choice": 2, "cell": {"a": 5.66, "b": 9.977, "c": 19.67}, "sites": [["Ti", "16g", 0.125, 0.125, 0.2522], ["Sn", "16f", 0.125, 0.2908, 0.125], ["Bi", "16g", 0.125, 0.125, 0.5453]], "relaxed_in": "r²SCAN", "starting_structure": "a calculated one from the Alexandria database"}, "ground_state": {"method": "r²SCAN", "program": "dft", "energy_above_hull_meV_per_atom": 43, "magnetic_order": "none"}, "notes_on_the_results": {"notes": ["The free electrons' plasma energy is 3.16 eV (3.4 along a, 3.3 along b and 2.8 along c). The plasmon is given for light polarised along a, where the crystal conducts best. That polarisation's ε₁ first rises through zero at 0.66 eV, but with an ε₂ of 58 that is too damped to count as a plasmon. The lowest zero that is sharp, or has little loss, is the plasmon at 15.54 eV.", "For light polarised along a, the ε₂ of the transitions between bands is already over 1 at 0.3 eV, the lowest energy that is looked at, so no onset is given. A clear window, in which it stays under 1 just above the plasmon, is looked for only where the plasmon lies under 5 eV.", "At 633 nm, depending on the polarisation, it reflects 54% along a, 59% along b and 57% along c, a contrast of 5 points.", "The absorption of a small sphere of it in water has no strong, clear peak between 0.5 and 5 eV, but rises to 42 μm² per μm³ by 5 eV. The sphere's plasmon needs ε₁ near −3.5 and a small ε₂.", "From 2.88 eV to 3.76 eV, ε₁ is negative for one polarisation and positive for another, and that is the widest of several such stretches. But to count as hyperbolic it has to be larger in size than ε₂ in both, and no such range is 0.05 eV wide. Within that stretch it comes nearest at 3.05 eV, where ε is 0.67 + 21i along a, −2.9 + 24i along b and 2.3 + 20i along c."]}, "run_times": {"this_property": ["r²SCAN single point with independent-particle optics (12 atoms, 320 k-points, 160-point k-mesh for the optics, 182 bands, k·p interpolation between the k-points): 61 s on 16 vCPUs (AMD EPYC)."]}}